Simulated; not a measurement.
{"material": "amorphous Al₆₂Hf₃₈ oxide", "family": "amorphous high-κ oxides", "design": {"base": "Hf", "second": "Al", "second_percent": 62, "third": null, "third_percent": 0, "fourth": null, "fourth_percent": 0, "nitrogen": 0}, "nominal_atomic_percent": {"Al": 23.05, "Hf": 14.13, "O": 62.83}, "method": "One cell of this glass, which learned potentials quenched from the melt and DFT then relaxed. One cell's values scatter about the glass's. Springs kept the hot anions from pairing. So fast a quench leaves more disorder than a real glass has, and the composition may really crystallise or unmix. VASP then calculated the cells in r²SCAN+rVV10 at one k-point, without spin. A cell counts as relaxed if no force is over 0.15 eV/Å. A learned potential proposes how the ions follow a strain or a field, and directions in which it slides are pinned. That can leave one cell's modulus a fifth too high. The moduli are Voigt's averages, an upper bound. Neighbours are counted within 1.32 times the cation's usual distance to its three nearest anions, and their means are over the cations. The mean bond length averages each kind of bond's median. The formation energy is from the elements' crystals and molecules, whose runs had their own cutoff and k-meshes, with no correction. The electrons' responses are plain r²SCAN's. The spectrum is of independent electrons on a finer mesh, with the empty bands raised by HSE06's shift. Tauc's line is fitted where α is 30,000 to 200,000 per cm, and no gap is given where it ends well below the cells' lowest transitions. The index is at 633 nm, from ε∞ in a finite field, with that spectrum's dispersion.", "check_against_measurements": {"summary": "Against measurements on dense films and bulk glasses of oxides and oxynitrides, this method's mean error, and its root-mean-square error in a change, were: density 1% low and 5% (45 cases); Young's modulus 18% low and 21% (29 cases); index 1% high and 3% (34 cases); dielectric constant κ 3% low and 37% (76 cases); Tauc gap 13% low and 23% (31 cases, and 1 with no value). Over amorphous materials of all sorts, they were 1% high and 2% for 50 bond lengths, and 1% high and 13% for 53 coordination numbers. No formation energy or thermal conductivity was compared.", "properties": {"density": {"bar": "met", "least_change_taken_as_resolved": "12%"}, "Young's modulus": {"bar": "missed, with an error in a change of 21% (23% among films), against a bar of 11% and 64% for predicting no change", "least_change_taken_as_resolved": "26%"}, "refractive index": {"bar": "missed, with an error in a change of 4.1% among films, against a bar of 3.5% and 19% for predicting no change", "least_change_taken_as_resolved": "7%"}, "dielectric constant κ": {"bar": "missed, with an error in a change of 37% (45% among films), against a bar of 15% and 90% for predicting no change", "least_change_taken_as_resolved": "57%"}, "Tauc gap": {"bar": "missed, with an error in a change of 23%, against a bar of 9% and 39% for predicting no change", "least_change_taken_as_resolved": "26%"}, "mean bond length": {"bar": "missed, with an error in a change of 2.7% among films, against a bar of 2% and 22% for predicting no change", "least_change_taken_as_resolved": "4%"}, "mean coordination number": {"bar": "missed, with an error in a change of 13% (15% among films), against a bar of 10% and 69% for predicting no change", "least_change_taken_as_resolved": "17%"}}}, "atoms_in_the_cell": {"Al": 22, "Hf": 14, "O": 61}, "density_g_per_cm3": 5.943, "youngs_modulus_gpa": 135.834, "mean_coordination": 5.194, "mean_bond_length_angstrom": 1.936, "formation_energy_ev_per_atom": -3.42, "bulk_modulus_gpa": 108.557, "shear_modulus_gpa": 52.59, "failures": [], "structure_from_the_learned_potential": {"cubic_cell_side_angstrom": 10.447, "positions_angstrom": {"Al": [[8.45, 2.157, 3.962], [0.038, 4.987, 0.64], [7.77, 3.504, 1.438], [2.508, 5.973, 2.278], [10.222, 4.817, 3.304], [10.21, 8.015, 3.012], [6.253, 4.877, 5.468], [6.332, 7.61, 9.192], [0.909, 1.353, 7.397], [8.567, 10.395, 8.396], [10.231, 9.046, 6.905], [7.143, 2.343, 6.692], [2.038, 2.878, 9.855], [6.213, 7.509, 6.577], [9.941, 3.959, 5.952], [8.022, 6.942, 4.288], [4.099, 6.116, 4.533], [6.596, 4.661, 9.715], [4.038, 0.185, 5.191], [2.234, 8.245, 4.098], [0.542, 0.307, 4.609], [5.746, 1.061, 2.682]], "Hf": [[2.761, 0.822, 2.248], [4.301, 8.466, 1.541], [9.212, 6.743, 8.562], [3.647, 5.961, 9.754], [7.868, 9.013, 1.256], [9.267, 3.219, 8.812], [3.9, 9.543, 8.396], [6.29, 1.451, 9.848], [4.067, 2.895, 7.669], [1.604, 5.96, 6.697], [2.351, 3.175, 4.867], [1.107, 8.423, 0.074], [7.58, 9.981, 4.598], [4.942, 3.896, 2.322]], "O": [[3.816, 7.232, 3.13], [8.467, 8.505, 3.375], [9.225, 4.388, 1.724], [0.829, 4.831, 4.967], [10.343, 4.909, 7.546], [6.867, 8.09, 5.092], [5.155, 6.205, 6.017], [5.577, 5.063, 3.841], [5.593, 0.134, 4.358], [0.04, 7.326, 6.843], [6.471, 4.617, 1.027], [8.302, 4.964, 9.324], [2.332, 2.076, 0.866], [0.542, 8.992, 4.328], [7.457, 1.525, 5.24], [5.701, 8.613, 7.835], [0.689, 2.573, 6.143], [0.1, 6.516, 10.184], [7.827, 5.546, 5.318], [2.962, 4.26, 6.546], [3.713, 9.583, 6.512], [7.289, 0.155, 2.476], [8.053, 2.601, 10.364], [9.489, 6.403, 3.463], [9.413, 3.536, 4.256], [2.22, 1.955, 8.359], [7.164, 2.744, 2.907], [0.452, 3.678, 9.95], [1.102, 4.891, 2.038], [9.389, 0.664, 4.007], [9.95, 8.761, 1.353], [2.028, 9.34, 9.048], [2.659, 7.022, 5.335], [5.572, 5.97, 9.207], [8.558, 3.327, 6.917], [5.83, 3.27, 8.923], [5.593, 2.169, 1.125], [5.782, 3.425, 6.365], [8.618, 9.751, 6.559], [4.606, 10.414, 1.763], [7.464, 6.952, 7.679], [1.387, 7.29, 2.846], [2.23, 9.538, 1.359], [7.826, 7.601, 10.122], [9.746, 8.926, 8.685], [3.545, 1.802, 5.899], [4.629, 0.955, 8.737], [9.931, 1.258, 8.463], [2.591, 6.634, 8.266], [7.331, 1.248, 8.02], [2.987, 9.861, 3.973], [4.68, 8.197, 9.987], [4.181, 2.171, 3.217], [3.264, 4.027, 9.265], [7.571, 10.255, 10.021], [3.772, 5.061, 1.242], [6.194, 8.086, 1.788], [0.846, 10.381, 6.38], [2.62, 7.104, 0.663], [3.146, 4.738, 3.719], [1.523, 1.574, 3.78]]}}, "structure_relaxed_by_dft": {"cubic_cell_side_angstrom": 10.436, "positions_angstrom": {"Al": [[8.445, 2.137, 3.932], [0.028, 4.988, 0.648], [7.751, 3.489, 1.424], [2.502, 5.973, 2.276], [10.203, 4.804, 3.302], [10.204, 8.006, 3.015], [6.25, 4.858, 5.452], [6.325, 7.609, 9.185], [0.904, 1.352, 7.4], [8.546, 10.382, 8.376], [10.228, 9.029, 6.88], [7.133, 2.329, 6.683], [2.059, 2.906, 9.847], [6.208, 7.491, 6.572], [9.923, 3.943, 5.944], [8.009, 6.937, 4.279], [4.089, 6.098, 4.533], [6.595, 4.654, 9.686], [4.027, 0.18, 5.187], [2.236, 8.233, 4.108], [0.544, 0.3, 4.609], [5.75, 1.078, 2.687]], "Hf": [[2.767, 0.831, 2.241], [4.296, 8.464, 1.558], [9.205, 6.758, 8.562], [3.654, 5.975, 9.755], [7.868, 9.008, 1.263], [9.285, 3.241, 8.804], [3.892, 9.528, 8.385], [6.282, 1.446, 9.833], [4.073, 2.887, 7.658], [1.601, 5.935, 6.7], [2.342, 3.169, 4.869], [1.109, 8.421, 0.081], [7.569, 9.97, 4.599], [4.931, 3.889, 2.303]], "O": [[3.815, 7.224, 3.138], [8.462, 8.5, 3.373], [9.204, 4.374, 1.722], [0.817, 4.826, 4.963], [10.342, 4.879, 7.544], [6.852, 8.078, 5.084], [5.152, 6.187, 6.011], [5.565, 5.046, 3.832], [5.587, 0.139, 4.364], [0.041, 7.307, 6.849], [6.452, 4.603, 1.008], [8.305, 4.969, 9.326], [2.372, 2.11, 0.87], [0.538, 8.968, 4.353], [7.468, 1.524, 5.227], [5.692, 8.602, 7.825], [0.688, 2.568, 6.139], [0.1, 6.516, 10.183], [7.822, 5.54, 5.311], [2.954, 4.253, 6.539], [3.703, 9.555, 6.498], [7.286, 0.164, 2.471], [8.043, 2.6, 10.336], [9.478, 6.396, 3.455], [9.404, 3.517, 4.247], [2.207, 1.972, 8.358], [7.142, 2.735, 2.9], [0.475, 3.693, 9.95], [1.093, 4.897, 2.043], [9.39, 0.65, 3.986], [9.944, 8.757, 1.36], [2.022, 9.34, 9.038], [2.652, 7.002, 5.338], [5.574, 5.97, 9.191], [8.541, 3.321, 6.919], [5.846, 3.26, 8.888], [5.584, 2.175, 1.117], [5.771, 3.406, 6.34], [8.614, 9.728, 6.532], [4.611, 10.411, 1.77], [7.461, 6.947, 7.675], [1.392, 7.296, 2.844], [2.22, 9.55, 1.357], [7.818, 7.606, 10.121], [9.731, 8.924, 8.667], [3.533, 1.787, 5.898], [4.609, 0.952, 8.726], [9.898, 1.266, 8.447], [2.567, 6.627, 8.278], [7.28, 1.198, 7.982], [2.985, 9.846, 3.961], [4.674, 8.191, 9.986], [4.188, 2.171, 3.221], [3.296, 4.036, 9.249], [7.564, 10.249, 10.013], [3.752, 5.063, 1.231], [6.188, 8.085, 1.803], [0.846, 10.376, 6.379], [2.621, 7.115, 0.675], [3.132, 4.735, 3.711], [1.528, 1.563, 3.78]]}}, "run_times": ["melt and quench on the learned potential PET-MAD-S 1.6 (with VASP's single points, to correct its pressure), 2 runs (97 atoms): 5,755 to 5,774 s each on 4 vCPUs (Intel Xeon).", "r²SCAN+rVV10 relaxation in VASP, 6 runs (97 to 102 atoms): 198 to 741 s each on 16 vCPUs (AMD EPYC, Intel Xeon).", "r²SCAN response to a field in VASP, 4 runs (97 to 102 atoms): 584 to 1,551 s each on 16 vCPUs (AMD EPYC, Intel Xeon).", "r²SCAN+rVV10 force constants in VASP, 4 runs (97 to 102 atoms): 416 to 525 s each on 16 vCPUs (AMD EPYC, Intel Xeon).", "r²SCAN+rVV10 elastic constants in VASP, 6 runs (97 to 102 atoms): 603 to 1,373 s each on 16 vCPUs (AMD EPYC, Intel Xeon).", "HSE06 levels in VASP, 4 runs (97 to 102 atoms): 119 to 205 s each on 16 vCPUs (AMD EPYC).", "r²SCAN optical spectrum in VASP, 4 runs (97 to 102 atoms): 352 to 506 s each on 16 vCPUs (AMD EPYC, Intel Xeon).", "melt and quench on the learned potential PET-MAD-S 1.6, 4 runs (97 to 102 atoms): 4,999 to 9,044 s each on 4 vCPUs (AMD EPYC)."]}